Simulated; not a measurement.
{"formula": "MgPdAl2", "space_group": "Pnma", "property": "electric field gradients and quadrupole couplings", "method": {"name": "r²SCAN", "program": "our DFT code", "known_error": "In our tests on 74 crystals, 83 quadrupole couplings of various elements lay typically 10% from the measured ones, and within 25% four times in five, though small ones can be far off."}, "notes": ["The gradients are for atoms at rest. Vzz is the tensor's principal value of largest size. A coupling is the size of eQVzz/h, for the isotope's tabulated quadrupole moment Q (Stone, IAEA, INDC(NDS)-0833, 2021). A site's number counts its element's sites in the structure's order."], "caution": "Some of these results are doubtful; see the notes after them.", "structure": {"cell": {"a": 14.617, "b": 7.452, "c": 5.027}, "sites": [["Mg", "4c", 0.1094, 0.25, 0.2398], ["Mg", "4c", 0.3618, 0.25, 0.9459], ["Pd", "4c", 0.1864, 0.25, 0.7254], ["Pd", "4c", 0.431, 0.25, 0.454], ["Al", "8d", 0.0366, 0.0582, 0.746], ["Al", "8d", 0.2117, 0.5561, 0.9322]], "relaxed_in": "r²SCAN", "starting_structure": "a calculated one from the Alexandria database"}, "values": {"sites": {"Mg1": {"Vzz_1e21_V_per_m2": 2.1, "asymmetry": 0.68, "isotope": "25Mg", "quadrupole_coupling_size_MHz": 10.1, "highest_NQR_line_MHz": 2.82}, "Mg2": {"Vzz_1e21_V_per_m2": 2.05, "asymmetry": 0.81, "isotope": "25Mg", "quadrupole_coupling_size_MHz": 9.88, "highest_NQR_line_MHz": 2.7}, "Pd1": {"Vzz_1e21_V_per_m2": -2.17, "asymmetry": 0.47, "isotope": "105Pd", "quadrupole_coupling_size_MHz": 34.7, "highest_NQR_line_MHz": 10.0}, "Pd2": {"Vzz_1e21_V_per_m2": 8.78, "asymmetry": 0.12, "isotope": "105Pd", "quadrupole_coupling_size_MHz": 140, "highest_NQR_line_MHz": 41.9}, "Al1": {"Vzz_1e21_V_per_m2": -0.97, "asymmetry": 0.8, "Vzz_axis": "at 31° to its shortest bond (to Pd)", "isotope": "27Al", "quadrupole_coupling_size_MHz": 3.45, "highest_NQR_line_MHz": 0.943}, "Al2": {"Vzz_1e21_V_per_m2": 2.76, "asymmetry": 0.48, "Vzz_axis": "at 82° to its shortest bond (to Pd)", "isotope": "27Al", "quadrupole_coupling_size_MHz": 9.79, "highest_NQR_line_MHz": 2.82}}}, "ground_state": {"method": "r²SCAN", "program": "our DFT code", "energy_above_hull_meV_per_atom": 0, "magnetic_order": "none"}, "notes_on_the_results": {"notes": ["By Löwdin's projections, Al1's p orbital along the axis of Vzz holds 0.89 electrons, and the two across it 0.85 each on average; Al2's p orbital along the axis of Vzz holds 0.80 electrons, and the two across it 0.88 each on average. These counts move charge from anions to cations, so they compare only between sites with like neighbours, and to about 0.03 electron. In our tests an imbalance of under 0.2 electron followed the gradient poorly.", "The gradient at Pd1 and Pd2 is what is left of large parts that cancel. In our repeats of gradients over 0.3 × 10²¹ V/m² that passed our other checks, our DFT code's and VASP's sizes differed by over a quarter at 3 of 36 sites of Pd and 12 of 55 of Pt.", "At Mg1, Mg2, Pd1 and Pd2, a coarser mesh of k-points may change the gradient by up to a quarter, or by 0.04 × 10²¹ V/m² where it is small.", "Where the asymmetry is near 1, Vzz's sign and axis say little."]}, "run_times": {"this_property": ["Our DFT code, r²SCAN single point with electric field gradients, 2 runs (32 atoms): 16 s (96 k-points) and 21 s (180 k-points) on 16 vCPUs (AMD EPYC).", "Our DFT code, r²SCAN single point (32 atoms, 180 k-points): 34 s on 16 vCPUs (AMD EPYC).", "Together these used 19 vCPU-minutes."]}}